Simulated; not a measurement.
{"material": "rutile TiO₂ with 1 Y for Ti and 1 F for O in 16 formula units, in the lowest arrangement found, stress-free", "wanted": "its permittivity, soft modes and gap, as a capacitor's dielectric", "series": ["rutile TiO₂ with 1 M for Ti and 1 F for O in 16 formula units, in the lowest arrangement found, stress-free: M changes", "rutile TiO₂ with 1 Y for Ti in 16 formula units, made neutral, in the lowest arrangement found, stress-free: what makes it neutral changes", "rutile TiO₂ with n times 1 Y for Ti and 1 F for O, in the lowest arrangement found, stress-free: the share changes"], "method": "Plane-wave PAW DFT in VASP 6.6.1 (a patched build, r10), at 0 K and without spin, in a neutral periodic cell, Ti₁₅YO₃₁F. It has a cutoff of 600 eV, mostly the GW potentials, a correction for Pulay stress, and 8 k-points, moved a quarter of a step off Γ. The learned potential PET-MAD relaxed all 8 distinct arrangements of the added and missing atoms. It then searched for distortions from 178 shaken starts, and PBEsol relaxed its lowest 6 minima and went on from the lowest. The arrangements had two searches, of which the second and longer favoured symmetric ones, and replaced the first only if PBEsol put it 3 meV per formula unit lower. Each functional relaxed the atoms and the lattice itself, and went on downhill wherever a vibration at Γ was unstable, alone or with a strain, whose stiffness was taken from the learned potential. So only distortions with this cell's period were tried. Force constants are by central differences: along all 141 directions in PBEsol, and along the soft and polar ones (32 in r²SCAN+rVV10 and 31 in the LDA) in the others, with PBEsol's between the rest. Optical permittivities and Born charges are by perturbation theory, which VASP doesn't have for meta-GGAs. So each permittivity that is labelled r²SCAN+rVV10 has that functional's structure and forces, but PBEsol's optical part and Born charges on that structure. For fields of 1 MV/cm, the atoms are relaxed at fixed strain under the field's forces on their zero-field Born charges, with the symmetry that the field leaves. Gaps are on a finer mesh through Γ. A hybrid's is for the r²SCAN+rVV10 structure, as PBEsol's gap there plus the hybrid's change from it on a coarse mesh. The dielectric-dependent hybrid is PBE0 with its share of exact exchange set to 1 over PBEsol's mean optical permittivity there.", "definitions": "Permittivities are relative and at fixed strain, for one domain with classical ions at 0 K, and have no part from moving walls, hopping defects or carriers. a, b and c are the conventional axes of the ideal rutile structure, as this cell deforms them. Where it shears them, values along a, b and c are along the three perpendicular directions that lie nearest to them. A mean is a third of the trace. A numerical range is for every force constant being 0.1 eV/Å² stiffer or softer, and a permittivity is given as over a value where a direction that carries a dipole is too flat to resolve. The permittivity between two fields is the change in electric displacement over the change in field, each applied to the relaxed cell. An axis's soft mode is the lowest transverse vibration that gives at least a tenth of the ions' permittivity along it, or else the one that gives most. Where several give about a tenth, a slight change in the forces can change which that is. A negative frequency is an imaginary one. A polar distortion is one that allows a polarisation which the ions on their ideal sites wouldn't, and may be only a dopant's off-centring. Shifts are from the nearest ideal sites, less the anions' mean shift. Their polarisation has no part from the electrons, and includes that of the atoms that move around a dopant or vacancy, which isn't ferroelectricity. Space groups hold within 0.012 Å, and coordinations are Hoppe's effective ones. A cell's framework is the bonds of the cations on Ti's sites, up to 1.3 times each one's mean length. The cell counts as its phase while it keeps most of the ideal framework's bonds, gains few others, and keeps roughly its shape, so it may be tilted, distorted, or rebuilt around a dopant.", "known_errors": ["Against measurements, where the first method is judged by marks that were set beforehand. In these checks alone, a cell with any polar distortion counts as having a 1/ε of 0, since none of the measured crystals is ferroelectric.", "1/ε of rutile, anatase, SnO₂ and GeO₂ at room temperature, in r²SCAN+rVV10, PBEsol and the LDA: 7 values are off by a mean 27%, 31% and 21%, or with signs −23%, −31% and −19% (mark 20%). That misses.", "1/ε of rutile, titanates and BaZrO₃ under 50 K, in r²SCAN+rVV10, PBEsol and the LDA: 6 values are off by a mean 32%, 49% and 31%, or with signs −27%, −49% and −2.7% (mark 20%). That misses.", "1/ε between undoped oxides or their axes, in r²SCAN+rVV10, PBEsol and the LDA: 20 changes are off by 23%, 24% and 26% of their mean size (mark 50%); the sign is right in 20, 20 and 20 of 20 (mark 80%). That passes. Scored again afterwards, with each polar cell's own permittivity: 20 changes are off by 24%, 26% and 26% of their mean size; the sign is right in 20, 19 and 20 of 20.", "1/ε with doping or alloying, in rutile, perovskites and MgO, where Al in rutile has only a sign, in r²SCAN+rVV10, PBEsol and the LDA: 7 changes are off by 132%, 122% and 136% of their mean size (mark 50%); the sign is right in 8, 5 and 7 of 10 (mark 80%). That misses. Scored again afterwards, with each polar cell's own permittivity: 7 changes are off by 62%, 72% and 63% of their mean size; the sign is right in 8, 6 and 7 of 10.", "SrTiO₃'s permittivity between ±1 MV/cm at room temperature, from a fit that is probably extrapolated, and which of two directions in rutile a field lowers more, in r²SCAN+rVV10, PBEsol and the LDA: 1 value is off by 39%, 54% and 17%, or with signs 39%, 54% and 17% (mark 30%); the sign is right in 1, 1 and 1 of 1 (mark 100%). That misses.", "Undoped oxides' soft modes at room temperature, in r²SCAN+rVV10, PBEsol and the LDA: 11 values are off by a mean 17%, 27% and 15%, or with signs −14%, −27% and −9% (mark 15%). That misses.", "Undoped oxides' lattice constants at room temperature, in r²SCAN+rVV10, PBEsol and the LDA: 12 values are off by a mean 0.2%, 0.3% and 1.2%, or with signs −0.2%, −0.3% and −1.2% (mark 0.5%). That passes.", "Undoped oxides' optical permittivity, which for the first method is PBEsol's on its structure, in r²SCAN+rVV10, PBEsol and the LDA: 7 values are off by a mean 15%, 16% and 15%, or with signs 15%, 16% and 15% (mark 10%). That misses.", "Undoped oxides' gaps, mostly optical ones, in HSE06, the dielectric-dependent hybrid, r²SCAN+rVV10, PBEsol and the LDA: 18 values are off by a mean 8%, 6%, 29%, 42% and 40%, or with signs −2.6%, 3.0%, −29%, −42% and −40% (mark 10%); 11 changes are off by 38%, 20%, 38%, 48% and 43% of their mean size (mark 50%); the sign is right in 10, 11, 10, 9 and 10 of 11 (mark 80%). That passes.", "Undoped rutile TiO₂ is much too soft here. Its permittivity in r²SCAN+rVV10 is about 270 along a and 440 along c, against a measured 90 and 167 at room temperature, and 115 and 251 at 4 K (Samara and Peercy). So it probably turns polar too readily with strain or dopants. In PBEsol even the stress-free crystal distorts, by its vibration at (½, ½, ¼), which the real one doesn't.", "A ferroelectric cell's permittivity is that of one frozen domain. So a dopant or strain that makes it more polar can lower it here, and yet raise it at room temperature, by bringing the Curie point nearer. No such permittivity has a check against measurements.", "A finer k-mesh moved a soft mode's force constant by up to 0.1 eV/Å² in rutile, anatase and SrTiO₃, which is about 3% of a permittivity of 100, and 30% of one of 1,000. Equivalent axes can differ by as much. Four cases were repeated whole on finer meshes, which moved their gaps by under 1%.", "In the first 63 repeats in Quantum ESPRESSO, with other potentials, PBEsol's 1/ε differed by a median 3%. Soft crystals differed more: KTaO₃'s permittivity was about 330 here and 2,500 there, and BaO's 109 and 75.", "A doped cell is one arrangement, and not an average over them. So the arrangement, and the cell's shape, can decide the sign of a change, and of a trend with the share.", "The learned potential slightly favours polar forms. Of the first 135 cells that were searched again from another seed, two ended lower, by 1 and 4 meV per formula unit. "], "doubts": ["Some of these results are doubtful; see the notes after them."], "principal_static_permittivities": {"r²SCAN+rVV10": [165, 510, 1010], "LDA": [280, 296, 640]}, "its_share_of_the_ions'_permittivity": {"r²SCAN+rVV10": [0.11, 0.11, 0.72], "LDA": [0.18, 0.18, 0.59]}, "gap_eV": {"r²SCAN+rVV10": 2.3, "LDA": 1.92, "HSE06": 3.47, "dielectric-dependent hybrid": 3.16}, "dielectric-dependent_hybrid's_share_of_exact_exchange": 0.137, "space_group": {"r²SCAN+rVV10": "Cm, whose arrangement is itself polar", "PBEsol": "Cm, whose arrangement is itself polar", "LDA": "Cm, whose arrangement is itself polar"}, "a_b_c_A": {"r²SCAN+rVV10": [4.616, 4.616, 2.988], "LDA": [4.576, 4.576, 2.956]}, "angles_deg": {"r²SCAN+rVV10": [90.0, 90.0, 89.9], "LDA": [90.0, 90.0, 89.9]}, "volume_per_formula_unit_A3": {"r²SCAN+rVV10": 31.83, "LDA": 30.95}, "polarisation_of_the_ions'_shifts_by_formal_charges_uC_per_cm2": {"r²SCAN+rVV10": 3.0, "LDA": 1.8}, "what_explains_them_in_r²SCAN+rVV10": {"by_element": {"Ti": {"shortest_bond_A": 1.811, "coordination": 5.8, "largest_shift_A": 0.21}, "Y": {"shortest_bond_A": 2.138, "coordination": 5.9, "largest_shift_A": 0.26}, "O": {"largest_shift_A": 0.34}, "F": {"largest_shift_A": 0.12}}, "framework's_bonds": {"ideal": 96, "lost": 0, "new": 0}, "valence_edge": {"elements'_shares": {"O": 0.97}}, "conduction_edge": {"elements'_shares": {"Ti": 0.96}}}, "changes": {"from": "rutile TiO₂, stress-free", "the gap, in eV": {"r²SCAN+rVV10": 0.09, "LDA": 0.08, "HSE06": 0.07, "dielectric-dependent hybrid": 0.16, "methods_agree_on_the_sign": "yes"}}, "r²SCAN+rVV10_structure": {"cell_A": [[4.623, 4.623, 5.979], [4.618, 4.618, -5.972], [-4.613, 4.608, -5.976]], "fractional_positions": {"Ti": "0.1220 0.3747 0.0000; 0.0088 0.0111 0.0000; 0.1187 0.8749 0.4945; 0.9903 0.4981 0.4925; 0.3713 0.6198 0.5021; 0.2410 0.2473 0.4933; 0.6241 0.3695 0.5055; 0.4978 0.9906 0.5075; 0.8692 0.1219 0.4979; 0.2356 0.7428 0.0000; 0.6496 0.8723 0.0000; 0.4939 0.5139 0.0000; 0.8723 0.6190 0.0000; 0.7498 0.2543 0.0000; 0.7477 0.7405 0.5067", "Y": "0.3959 0.1451 0.0000", "O": "0.0903 0.1018 0.4920; 0.2088 0.2876 0.6713; 0.4695 0.0251 0.6980; 0.0241 0.4761 0.2966; 0.0951 0.6015 0.0000; 0.2773 0.2177 0.3064; 0.1425 0.1620 0.0000; 0.3300 0.3835 0.0000; 0.6349 0.0820 0.0000; 0.0331 0.9758 0.8056; 0.2790 0.7314 0.8046; 0.1494 0.6548 0.4962; 0.3522 0.8400 0.5085; 0.5195 0.4614 0.8082; 0.2275 0.7814 0.1944; 0.4016 0.4027 0.4965; 0.5983 0.5938 0.5080; 0.7828 0.2256 0.8021; 0.4744 0.5360 0.1954; 0.6532 0.1510 0.5038; 0.8437 0.3485 0.4915; 0.7113 0.2696 0.1918; 0.9806 0.0278 0.1979; 0.7275 0.7727 0.7034; 0.9709 0.5241 0.6936; 0.5375 0.9589 0.3287; 0.7715 0.7232 0.3020; 0.6564 0.6493 0.0000; 0.8546 0.8451 0.0000; 0.8989 0.4035 0.0000; 0.9052 0.8991 0.5035", "F": "0.4108 0.8911 0.0000"}}, "notes_on_the_results": {"doubts": ["In r²SCAN+rVV10 and PBEsol a vibration that carries a dipole is so soft that the static permittivity along b (the most polarisable axis in PBEsol) is uncertain by more than 20%.", "The functionals differ more than twofold on the polarisation of its ions' shifts, so their static permittivities are for different states.", "In r²SCAN+rVV10 a field of 1 MV/cm seems to switch the cell to another polarisation or form, which may even lie slightly lower, so the permittivity between the fields includes that jump, and may not be reversible.", "In r²SCAN+rVV10, PBEsol and the LDA the cell is polar, so its permittivity may be a frozen ferroelectric's, and far from that at room temperature."]}, "run_times": ["a search with the learned potential PET-MAD, 3 runs (48 atoms): 186 to 433 s each on 16 vCPUs (AMD EPYC).", "a search with the learned potential PET-MAD, 3 runs (48 atoms): 218 to 516 s each on 32 vCPUs (AMD EPYC).", "PBEsol relaxation in VASP, 16 runs (48 atoms): 113 to 1,220 s each on 32 vCPUs (AMD EPYC, Intel Xeon).", "PBEsol forces on displaced atoms in VASP, 21 runs (48 atoms): 967 to 3,119 s each on 32 vCPUs (AMD EPYC, Intel Xeon).", "r²SCAN+rVV10 relaxation in VASP, 7 runs (48 atoms): 1,293 to 2,310 s each on 32 vCPUs (AMD EPYC, Intel Xeon).", "PBEsol permittivity and Born charges by perturbation theory in VASP, 3 runs (48 atoms): 1,458 to 4,082 s each on 32 vCPUs (AMD EPYC).", "r²SCAN+rVV10 forces on displaced atoms in VASP, 17 runs (48 atoms): 1,205 to 2,339 s each on 32 vCPUs (AMD EPYC, Intel Xeon).", "r²SCAN+rVV10 relaxation under constant forces in VASP, 9 runs (48 atoms): 1,464 to 2,831 s each on 32 vCPUs (AMD EPYC, Intel Xeon).", "r²SCAN+rVV10 levels on a fine mesh in VASP (48 atoms): 1,385 s on 32 vCPUs (AMD EPYC).", "PBEsol relaxation under constant forces in VASP, 5 runs (48 atoms): 643 to 1,353 s each on 32 vCPUs (AMD EPYC, Intel Xeon).", "PBEsol levels on a fine mesh in VASP, 4 runs (48 atoms): 704 to 1,321 s each on 32 vCPUs (AMD EPYC, Intel Xeon).", "LDA relaxation in VASP, 4 runs (48 atoms): 162 to 1,293 s each on 32 vCPUs (AMD EPYC, Intel Xeon).", "LDA forces on displaced atoms in VASP, 8 runs (48 atoms): 254 to 3,328 s each on 32 vCPUs (AMD EPYC, Intel Xeon).", "LDA permittivity and Born charges by perturbation theory in VASP (48 atoms): 2,784 s on 32 vCPUs (AMD EPYC).", "LDA relaxation under constant forces in VASP, 3 runs (48 atoms): 294 to 1,353 s each on 32 vCPUs (AMD EPYC).", "LDA levels on a fine mesh in VASP (48 atoms): 643 s on 32 vCPUs (AMD EPYC).", "HSE06 single point in VASP, 3 runs (48 atoms): 1,271 to 2,464 s each on 32 vCPUs (AMD EPYC, Intel Xeon).", "dielectric-dependent hybrid single point in VASP (48 atoms): 1,931 s on 32 vCPUs (AMD EPYC)."]}